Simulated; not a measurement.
{"formula": "VFe4Rh", "space_group": "F-43m", "property": "orbital make-up of the electronic states", "method": {"name": "r²SCAN, with Löwdin's projections of the states", "program": "our DFT code", "known_error": "In our tests on 61 crystals, our DFT code and VASP agreed within 0.05 eV on a centre and 1 point on a share nine times in ten, but another choice of orbitals often changes a share by 10 to 60% of itself, and typically moves a centre by 0.1 eV, or by 0.3 for an early metal's d and 0.7 for a metal's p."}, "notes": ["Our DFT code projects the states on free atoms' orbitals, made orthogonal by Löwdin's method, and our own script averages over energy, so counts and shares are approximate.", "A shell's centre is the mean energy of the middle 80% of its filled states, over all its element's atoms, and its marks are the means around their 10% and 90% points. Its count includes its share of the bonds, so a formally empty shell has one too.", "Energies are from the Fermi level, and states are counted down to −12 eV, or −17 for V 3d. A shell may have gaps between its marks, so its centre is a mean and needn't be a level. Weight in a distant band can pull a mark far out, and the centre too.", "Densities of states are of both spins, and are converged to about 5%, except beside narrow peaks and in dips. Those at the Fermi level are averaged over about 0.1 eV, so beside a steep edge they take in its tail.", "The rest of the states lies in shells that aren't named, such as most elements' outer s, or in no orbital, as between the atoms. Most metals' empty p shells aren't projected on, so their neighbours' counts and shares take in part of that weight.", "The remaining notes are on the crystal's structure and ground state.", "r²SCAN puts the magnetic metals Cr, Fe and Co too low in energy beside many of their compounds, so one that has been made can seem unstable, most of all where that element is among its competing phases.", "r²SCAN can give a metal moments that are too large, or that the real one lacks, and can choose the wrong order."], "caution": "The crystal's structure or ground state is in some doubt; see the notes after the results.", "values": {"filled_shells": {"V 3d": {"electrons_per_atom": 3.8, "centre_eV": -1.86, "lower_mark_eV": -4.1, "upper_mark_eV": -0.2}, "Fe 3d": {"electrons_per_atom": 6.7, "centre_eV": -2.61, "lower_mark_eV": -4.6, "upper_mark_eV": -0.8}, "Rh 4d": {"electrons_per_atom": 8.4, "centre_eV": -2.57, "lower_mark_eV": -4.5, "upper_mark_eV": -0.8}}, "states_at_the_fermi_level_per_eV_per_atom": 1.16, "mean_states_per_eV_per_atom_in_ranges_from_the_fermi_level": {"−1.5 to 0 eV": 1.31, "−0.3 to 0 eV": 1.24, "0 to 0.3 eV": 0.72, "0 to 1.5 eV": 0.67}, "shares_at_the_fermi_level_percent": {"Fe 3d": 44, "V 3d": 30, "Rh 4d": 18, "the rest": 8}, "states_at_the_fermi_level_per_eV_per_atom_of_its_element": {"V 3d": 2.08, "Fe 3d": 0.77, "Rh 4d": 1.23}}, "structure": {"cell": {"a": 6.725}, "sites": [["V", "4a", 0, 0, 0], ["Fe", "16e", 0.6251, 0.6251, 0.6251], ["Rh", "4c", 0.25, 0.25, 0.25]], "relaxed_in": "r²SCAN", "starting_structure": "a calculated one from the Alexandria database"}, "ground_state": {"method": "r²SCAN", "program": "our DFT code", "energy_above_hull_meV_per_atom": 131, "magnetic_order": "ferrimagnetic"}, "notes_on_the_results": {"notes": ["Within 1.5 eV of the Fermi level the density of states, per eV and atom and averaged over about 0.1 eV, is highest (2.09) at −1.45 eV. Within 1.5 eV of the Fermi level it is lowest (0.45) at +0.90 eV.", "The remaining notes are on the crystal's structure and ground state.", "The ground state leaves out spin–orbit coupling, which is strong on Rh, and can change or remove the moments, and with them the order and any gap."]}, "run_times": {"this_property": ["Our DFT code, r²SCAN single point with density of states (6 atoms, 9×9×9 k-mesh, 17×17×17 k-mesh for the density of states, spin-polarised): 1.8 min on 4 vCPUs (Intel Xeon)."]}}